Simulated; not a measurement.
{"material": "amorphous SiO₂/largely crystalline HfO₂ with an oxide layer of 75% Ac and 25% Gd", "family": "dipole layers between amorphous silica and largely crystalline hafnia", "design": {"dopant": "Gd", "codopant": "Ac", "share": 75}, "added_cations_1e14_per_cm2": {"Ac": 5.44, "Gd": 1.81}, "method": "Learned potentials made this structure. NEP89 quenched the two films, and PET-MAD relaxed them, and then, with every mass set to 25 u, melted the middle of the stack at 5000 K, held it at 3200 K for 4.5 ps, cooled it to 1400 K in 9 ps and then to 100 K, and relaxed it. r²SCAN in VASP at 420 eV (PAW, Γ point, dipole correction) then relaxed it for up to 12 steps, towards 0.12 eV/Å. Atoms tagged 0 stayed where the potentials put them, and those tagged 2 moved as one body. A threshold shift is the vacuum step of a blank, which is the same stack with a layer of HfO₂, less this stack's. The learned potential is poor for open 4f shells, so it melted Y in place of Gd, and only the DFT relaxation tells the two apart. There Gd is trivalent, with its 4f electrons held in the core, so their levels are left out of the gap. Our DFT code has no PAW file of Eu, Gd or Yb with 4f in the core, so VASP calculated these cells. The undoped ones are our DFT code's.", "check_against_measurements": "This method missed its check: for six elements, differences between mean shifts were 0.32 V off, where 0.25 was allowed and predicting no change gives 0.44. That supports a large change's direction, and not its size. The other quantities are unchecked. No measured shift was compared for Ac. Measured with Gd alone, in other stacks: about −0.35 V from a cap of unknown dose, though +0.11 V without the gate's silicon overlayer (Caraveo-Frescas et al., Applied Physics Letters, 2012).", "limits": "There is no silicon channel, gate metal or fixed charge, and the layer was put at the interface by hand. The potentials have no explicit long-range electrostatics. PET-MAD's energies favour large dipoles more than r²SCAN's do, so it probably exaggerates differences between layers. The slab's free faces can set its gap. The melt's height is fixed by an assumed volume for each oxide, which the added thickness mostly repeats.", "note": "This is one small glass. Its step scatters from glass to glass by 0.6 to 1.2 V, depending on the layer, so only the mean of many is a prediction. A state's shares are of its weight inside VASP's PAW spheres, and another division would give other shares.", "zero_of_the_shifts": "The blank only adds HfO₂ to HfO₂, which should shift nothing, yet its vacuum step lies 0.26 ± 0.05 V from that of the stack with no layer, for an unknown cause. So the zero of these shifts is unsure by about that much, and those from the blank were mostly more negative than the measured ones.", "threshold_shift_of_all_cells_V": {"mean": -0.62, "standard_error": 0.065, "cells": 128, "mean_from_the_stack_with_no_layer": -0.355}, "r2SCAN": {"vacuum_step_hafnia_less_silica_eV": -1.094, "slab_gap_eV": 4.496, "highest_filled_state_shares": {"O": 0.91, "Si": 0.0, "Hf": 0.04, "Gd": 0.0, "Ac": 0.05}, "lowest_empty_state_shares": {"O": 0.15, "Si": 0.0, "Hf": 0.85, "Gd": 0.0, "Ac": 0.0}, "threshold_shift_V": -0.767, "largest_force_left_eV_per_angstrom": 0.953, "dopants": {"Ac": {"effective_coordination_number": 5.69, "oxygen_bond_angstrom": 2.524, "share_of_its_oxygens_on_Si": 0.62, "share_of_its_oxygens_on_Hf": 0.35}, "Gd": {"effective_coordination_number": 6.01, "oxygen_bond_angstrom": 2.364, "share_of_its_oxygens_on_Si": 0.45, "share_of_its_oxygens_on_Hf": 0.36}}, "Si_O_Si_bridges": 41, "oxygens_on_one_Si": 14, "O_O_bonds": 0}, "structure_from_the_learned_potentials": {"cell_angstrom": [10.5, 10.5, 29.0], "elements": "O O O O Si O Si O O O O O Si O O Si Si Si O Si Si O O O Si O Si O O Si O O O Si O O O O O Si Si O O Si O O O O O Si Si O O O O O O Si Si O Si O O O Si Si O O Si O O Si O Hf Hf O O O O O O O O O O O O Hf O O Hf Hf O O O Hf Hf O O Hf O Hf Hf O Hf Hf Hf Hf O O Hf O Hf O O O O O O O O O O Hf O O O O Hf Hf Hf Hf O O O O Hf O Hf O O Hf O O Gd O O Ac Ac O O O O O O Gd O O O Ac Ac O Ac Ac", "tags": "01001111001000010100011011110001001000001110110010001011111100011010110121211222221112211222122211121112112111222212111121112122211212222221211111111111111111111111", "positions_angstrom": [[7.958, 3.794, 7.493], [6.178, 8.721, 9.999], [5.118, 6.359, 5.193], [9.864, 5.05, 5.942], [2.904, 9.672, 9.413], [0.717, 2.798, 9.623], [7.014, 3.886, 15.282], [7.023, 10.252, 12.095], [9.252, 0.925, 7.645], [0.346, 1.408, 5.512], [6.636, 2.3, 11.735], [6.62, 9.999, 7.507], [1.799, 3.466, 8.456], [5.679, 4.941, 7.282], [5.818, 0.955, 5.334], [0.163, 8.789, 14.608], [1.825, 1.175, 6.189], [6.265, 8.807, 11.637], [1.164, 7.209, 6.4], [4.845, 2.131, 5.885], [5.746, 4.946, 5.649], [6.369, 3.715, 9.584], [5.11, 4.507, 11.884], [1.703, 10.051, 6.195], [0.934, 1.279, 10.153], [4.997, 8.76, 12.613], [8.111, 6.338, 11.61], [7.646, 4.803, 11.69], [5.318, 7.782, 7.523], [0.31, 5.913, 6.974], [3.46, 8.271, 5.848], [7.824, 2.673, 14.561], [8.858, 8.914, 8.674], [5.643, 9.071, 8.456], [2.864, 8.934, 10.809], [2.117, 8.838, 8.273], [7.311, 4.863, 5.185], [4.976, 3.59, 5.133], [1.847, 2.175, 7.477], [2.095, 8.552, 6.675], [9.448, 7.502, 9.259], [0.038, 1.586, 14.312], [7.82, 0.72, 9.822], [9.296, 1.217, 6.015], [0.239, 7.307, 15.292], [3.051, 3.797, 9.379], [4.357, 10.012, 8.774], [9.771, 6.56, 8.0], [8.276, 6.724, 10.057], [6.4, 3.652, 7.966], [5.002, 7.804, 5.923], [8.697, 2.614, 5.439], [0.134, 7.671, 10.387], [8.28, 0.032, 5.466], [10.316, 0.18, 9.852], [9.061, 1.543, 12.075], [1.604, 6.257, 12.333], [9.0, 0.02, 8.928], [7.691, 1.083, 11.382], [0.493, 8.594, 12.958], [6.719, 10.214, 5.87], [3.318, 1.574, 5.611], [5.481, 2.404, 7.395], [1.092, 1.312, 11.811], [10.435, 2.059, 12.806], [8.514, 4.124, 5.997], [2.35, 0.697, 9.675], [6.064, 8.851, 5.245], [6.401, 3.876, 11.19], [3.113, 4.766, 14.411], [1.253, 4.799, 7.707], [0.414, 7.251, 11.947], [6.141, 2.395, 22.043], [8.669, 9.27, 19.69], [7.606, 2.393, 23.436], [3.557, 8.307, 14.953], [2.28, 3.924, 19.521], [0.888, 5.896, 22.047], [0.889, 9.4, 22.043], [0.891, 2.399, 22.053], [8.864, 9.409, 21.846], [3.652, 7.649, 23.802], [4.822, 0.624, 20.087], [9.52, 0.607, 20.093], [4.681, 7.673, 20.078], [6.458, 4.141, 23.865], [3.616, 9.41, 21.847], [0.693, 4.25, 18.303], [4.454, 9.491, 17.958], [3.651, 4.147, 23.813], [5.028, 7.644, 22.337], [7.611, 5.892, 23.435], [3.941, 1.642, 12.95], [1.214, 7.648, 23.855], [8.867, 2.396, 21.854], [5.022, 0.646, 22.335], [3.054, 9.592, 16.302], [3.781, 0.865, 15.73], [7.013, 9.597, 18.509], [10.272, 0.649, 22.338], [1.93, 6.003, 18.151], [5.936, 7.669, 18.462], [3.242, 9.499, 19.702], [6.464, 7.644, 23.861], [3.348, 5.88, 19.689], [5.835, 0.664, 17.934], [7.611, 9.397, 23.432], [3.509, 2.3, 19.796], [6.037, 7.644, 16.379], [9.877, 2.669, 18.022], [2.361, 5.896, 23.432], [6.138, 9.395, 22.047], [2.359, 2.397, 23.44], [8.898, 4.148, 23.809], [1.329, 9.783, 15.147], [1.207, 0.646, 23.864], [9.898, 5.921, 18.075], [2.191, 7.699, 20.032], [7.218, 6.031, 18.196], [10.066, 4.209, 20.164], [8.898, 0.645, 23.81], [1.94, 9.111, 17.914], [5.436, 3.469, 14.967], [8.605, 5.929, 19.757], [6.455, 0.646, 23.861], [7.117, 1.917, 18.811], [3.649, 0.649, 23.809], [1.21, 4.15, 23.867], [10.276, 7.649, 22.333], [8.806, 2.479, 19.724], [0.769, 7.614, 18.567], [10.275, 4.145, 22.341], [10.012, 7.62, 20.21], [8.865, 5.898, 21.849], [8.903, 7.65, 23.803], [3.618, 5.894, 21.849], [2.36, 9.4, 23.431], [3.616, 2.401, 21.855], [5.023, 4.142, 22.34], [9.596, 8.768, 17.963], [6.14, 5.892, 22.05], [6.107, 4.199, 18.541], [4.73, 5.789, 18.219], [7.29, 5.412, 14.788], [5.8, 1.458, 14.087], [2.289, 0.763, 19.611], [4.762, 4.126, 20.211], [2.854, 9.969, 12.864], [8.342, 7.228, 16.202], [7.049, 7.442, 12.209], [1.46, 3.693, 16.51], [0.4, 3.589, 12.676], [7.444, 7.63, 19.993], [6.594, 0.684, 16.102], [4.581, 2.588, 17.973], [3.47, 3.064, 15.965], [7.53, 4.197, 19.945], [7.178, 3.762, 16.875], [9.192, 9.354, 14.96], [0.828, 5.086, 14.5], [9.082, 1.145, 16.104], [9.499, 6.509, 12.451], [2.911, 3.664, 11.732], [4.964, 6.553, 14.255]]}, "structure_after_r2SCAN": {"cell_angstrom": [10.5, 10.5, 29.0], "elements": "O O O O Si O Si O O O O O Si O O Si Si Si O Si Si O O O Si O Si O O Si O O O Si O O O O O Si Si O O Si O O O O O Si Si O O O O O O Si Si O Si O O O Si Si O O Si O O Si O Hf Hf O O O O O O O O O O O O Hf O O Hf Hf O O O Hf Hf O O Hf O Hf Hf O Hf Hf Hf Hf O O Hf O Hf O O O O O O O O O O Hf O O O O Hf Hf Hf Hf O O O O Hf O Hf O O Hf O O Gd O O Ac Ac O O O O O O Gd O O O Ac Ac O Ac Ac", "tags": "01001111001000010100011011110001001000001110110010001011111100011010110121211222221112211222122211121112112111222212111121112122211212222221211111111111111111111111", "positions_angstrom": [[7.958, 3.794, 7.493], [6.19, 8.778, 9.99], [5.118, 6.359, 5.193], [9.864, 5.05, 5.942], [2.932, 9.6, 9.428], [0.73, 2.773, 9.6], [6.864, 3.543, 15.104], [7.283, 10.232, 12.014], [9.252, 0.925, 7.645], [0.346, 1.408, 5.512], [6.464, 2.221, 11.615], [6.62, 9.999, 7.507], [1.799, 3.466, 8.456], [5.679, 4.941, 7.282], [5.818, 0.955, 5.334], [0.082, 8.635, 14.542], [1.825, 1.175, 6.189], [6.284, 8.953, 11.622], [1.164, 7.209, 6.4], [4.845, 2.131, 5.885], [5.746, 4.946, 5.649], [6.325, 3.726, 9.564], [4.962, 4.422, 11.895], [1.703, 10.051, 6.195], [0.906, 1.246, 10.138], [5.067, 9.371, 12.54], [7.936, 6.356, 11.569], [7.46, 4.827, 11.66], [5.318, 7.782, 7.523], [0.31, 5.913, 6.974], [3.46, 8.271, 5.848], [7.57, 2.334, 14.281], [8.858, 8.914, 8.674], [5.643, 9.071, 8.456], [2.977, 8.74, 10.747], [2.117, 8.838, 8.273], [7.311, 4.863, 5.185], [4.976, 3.59, 5.133], [1.847, 2.175, 7.477], [2.095, 8.552, 6.675], [9.383, 7.482, 9.252], [-0.106, 1.504, 14.161], [7.742, 0.746, 9.706], [9.296, 1.217, 6.015], [0.188, 7.228, 15.373], [3.064, 3.807, 9.334], [4.357, 10.012, 8.774], [9.771, 6.56, 8.0], [8.164, 6.736, 10.018], [6.4, 3.652, 7.966], [5.002, 7.804, 5.923], [8.697, 2.614, 5.439], [0.064, 7.607, 10.371], [8.28, 0.032, 5.466], [10.277, 0.164, 9.835], [9.0, 1.76, 11.809], [1.447, 6.073, 12.228], [8.958, 0.016, 8.913], [7.651, 1.135, 11.265], [0.439, 8.419, 12.916], [6.719, 10.214, 5.87], [3.318, 1.574, 5.611], [5.481, 2.404, 7.395], [1.014, 1.352, 11.78], [10.304, 2.092, 12.701], [8.514, 4.124, 5.997], [2.332, 0.593, 9.784], [6.064, 8.851, 5.245], [6.257, 3.835, 11.171], [2.807, 4.461, 14.222], [1.253, 4.799, 7.707], [0.293, 7.109, 11.908], [5.761, 1.96, 21.64], [8.337, 8.861, 19.318], [7.226, 1.957, 23.032], [3.293, 7.926, 14.512], [1.976, 3.52, 19.25], [0.508, 5.46, 21.643], [0.508, 8.964, 21.64], [0.51, 1.963, 21.65], [8.484, 8.973, 21.442], [3.272, 7.214, 23.399], [4.476, 0.202, 19.746], [9.221, 0.167, 19.773], [4.349, 7.202, 19.756], [6.078, 3.705, 23.462], [3.235, 8.974, 21.443], [0.414, 3.818, 18.025], [4.205, 8.981, 17.714], [3.27, 3.712, 23.409], [4.648, 7.208, 21.933], [7.23, 5.457, 23.031], [3.545, 1.639, 13.326], [0.833, 7.212, 23.452], [8.486, 1.961, 21.45], [4.642, 0.21, 21.932], [2.932, 9.055, 16.026], [3.87, 0.269, 15.685], [6.713, 9.117, 18.118], [9.892, 0.213, 21.934], [1.629, 5.572, 17.78], [5.632, 7.25, 18.176], [2.898, 9.072, 19.335], [6.083, 7.208, 23.458], [3.017, 5.462, 19.308], [5.515, 0.209, 17.479], [7.23, 8.962, 23.029], [3.232, 1.875, 19.381], [5.698, 7.3, 16.109], [9.677, 2.217, 17.802], [1.98, 5.46, 23.029], [5.757, 8.959, 21.643], [1.979, 1.961, 23.037], [8.518, 3.712, 23.406], [1.226, 9.681, 15.034], [0.826, 0.21, 23.461], [9.606, 5.488, 17.681], [1.85, 7.262, 19.647], [6.9, 5.619, 17.817], [9.708, 3.818, 19.814], [8.517, 0.209, 23.407], [1.703, 8.655, 17.566], [5.245, 3.294, 14.898], [8.286, 5.488, 19.342], [6.075, 0.21, 23.458], [6.876, 1.309, 18.438], [3.268, 0.213, 23.405], [0.83, 3.714, 23.464], [9.895, 7.213, 21.93], [8.453, 2.029, 19.36], [0.458, 7.199, 18.147], [9.894, 3.709, 21.938], [9.683, 7.188, 19.807], [8.485, 5.463, 21.446], [8.522, 7.214, 23.399], [3.238, 5.458, 21.446], [1.979, 8.965, 23.027], [3.235, 1.965, 21.451], [4.642, 3.706, 21.937], [9.324, 8.423, 17.632], [5.759, 5.456, 21.647], [5.779, 3.798, 18.137], [4.413, 5.374, 17.847], [7.22, 5.072, 14.669], [5.677, 1.042, 13.857], [2.006, 0.355, 19.138], [4.462, 3.701, 19.824], [2.657, 9.875, 12.759], [8.051, 7.12, 15.876], [6.883, 7.5, 12.174], [1.2, 3.251, 16.281], [0.217, 3.631, 12.62], [7.14, 7.193, 19.643], [6.493, 0.228, 15.782], [4.345, 2.154, 17.616], [3.146, 2.515, 15.388], [7.194, 3.748, 19.525], [7.105, 3.259, 16.674], [9.063, 9.142, 14.704], [0.552, 4.931, 14.579], [8.91, 0.885, 15.896], [9.33, 6.479, 12.413], [2.64, 3.772, 11.696], [4.725, 5.968, 14.201]]}, "run_times": ["melt and quench of 2 cells with the learned potential PET-MAD, 64 runs (164 atoms): 2,941 to 5,178 s each on 4 vCPUs (AMD EPYC, Intel Xeon).", "r²SCAN relaxation in VASP, 128 runs (164 atoms): 1,108 to 4,688 s each on 16 vCPUs (AMD EPYC, Intel Xeon).", "HSE06 single point in VASP, 4 runs (164 atoms): 1,620 to 2,258 s each on 16 vCPUs (AMD EPYC, Intel Xeon)."]}